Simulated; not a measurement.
{"formula": "C10H12N2O2", "space_group": "P2_1", "property": "refractive index and optical absorption", "method": {"name": "r²SCAN+rVV10 by independent particles, moved to HSE06's gap, without excitons, local fields, phonons or spin–orbit coupling", "program": "dft", "known_error": "In our tests on three crystals of molecules or rare-gas atoms the refractive index was 6 to 9% too high, partly because their relaxed cells are denser than the measured ones."}, "notes": ["Local fields, which are strong in a molecule or a molecular ion, would lower the index most along its bonds, and can halve the birefringence, though they hardly changed a carbonate's.", "The onsets rest on HSE06's gap, which is too narrow in such crystals, and leave out excitons, which lower a real edge and so take back much of that error, or reverse it. In our two tests, that gap lay 0.3 and 0.4 eV above the measured edge of absorption.", "Coordinates of k are in the reciprocal axes of the conventional cell.", "The remaining notes are on the crystal's structure and ground state.", "In a crystal of molecules, the gap in r²SCAN+rVV10 was typically 35 to 45% narrower than by G₀W₀ in our tests."], "values": {"refractive_index_at_long_wavelengths": 1.77, "electronic_permittivity": 3.13, "refractive_index_at_589_nm": 1.83, "refractive_index_at_589_nm_by_polarisation": {"at 34° from c": 1.66, "along b": 1.83, "at 22° from a": 1.97}, "birefringence_at_long_wavelengths": 0.275, "birefringence_at_589_nm": 0.31, "abbe_number": 14, "onset_of_direct_absorption_at_1_per_μm_eV": 3.09, "onset_above_band_gap_eV": 0.02, "onset_of_direct_absorption_at_10_per_μm_eV": 3.31, "direct_absorption_at_589_nm_per_μm": 0, "efficiency_of_an_ideal_solar_cell_0.5_μm_thick_by_direct_absorption_percent": 2.8}, "structure": {"cell": {"a": 8.095, "b": 5.853, "c": 9.375, "beta": 101.93}, "sites": [["C", "2a", 0.0259, 0, 0.2333], ["C", "2a", 0.0456, 0.815, 0.1407], ["C", "2a", 0.1441, 0.7319, 0.6359], ["C", "2a", 0.1797, 0.8169, 0.0706], ["C", "2a", 0.2496, 0.699, 0.5216], ["C", "2a", 0.2573, 0.3734, 0.7446], ["C", "2a", 0.2677, 0.1668, 0.1881], ["C", "2a", 0.2935, -0.0018, 0.0912], ["C", "2a", 0.3578, 0.355, 0.6254], ["C", "2a", 0.3865, 0.3603, 0.2236], ["H", "2a", 0.0413, 0.1726, 0.8758], ["H", "2a", 0.0268, 0.8174, 0.5871], ["H", "2a", 0.1747, 0.6099, 0.4265], ["H", "2a", 0.1959, 0.6759, -0.0003], ["H", "2a", 0.2136, 0.8385, 0.725], ["H", "2a", 0.224, 0.2009, 0.7714], ["H", "2a", 0.2892, 0.8645, 0.4863], ["H", "2a", 0.2854, 0.2587, 0.5324], ["H", "2a", 0.3359, 0.4487, 0.8432], ["H", "2a", 0.3697, 0.4602, 0.3197], ["H", "2a", 0.3977, 0.0077, 0.0357], ["H", "2a", 0.4763, 0.2669, 0.6674], ["O", "2a", 0.3998, 0.573, 0.5759], ["O", "2a", 0.4925, 0.4109, 0.1543], ["N", "2a", 0.1059, 0.5109, 0.6946], ["N", "2a", 0.1389, 0.1701, 0.2577]], "relaxed_in": "r²SCAN+rVV10", "starting_structure": "a measured one from the Crystallography Open Database"}, "ground_state": {"method": "r²SCAN+rVV10", "program": "dft", "energy_above_hull_meV_per_atom": 227, "magnetic_order": "none"}, "notes_on_the_results": {"notes": ["Every transition is moved up by 0.86 eV, which makes the least direct gap 3.09 eV, as in HSE06. That is also its band gap, to within 0.02 eV.", "The transition across r²SCAN+rVV10's least direct gap, at the zone-boundary point k = (0.5, 0, 0), is weak: its Kane energy 2|p|²/m is 0.19 eV, as a mean over polarisations. The first transition at that point whose mean Kane energy is 1 eV or more lies 1.62 eV higher.", "Some polarisation reaches 1 per μm at 3.09 eV, and at 3.27 eV all of them do, a spread of 0.18 eV. The first polarisation lies along b and the last at 18° from c, 90° apart.", "Up to 10 eV, the mean ε₂, smoothed by 0.1 eV, has 5 peaks, of which the lowest in energy and the most prominent are 1.7 at 3.4 eV, 3.2 at 4.8 eV, 3.8 at 5.5 eV and 1.7 at 7.3 eV.", "Sunlight (AM1.5G) offers 1.5 mA/cm² above the band gap of 3.07 eV, of which a film 500 nm thick on a mirror, with no reflection at its front, absorbs 1.1. With only the radiative loss of a perfect absorber with that gap, a film's efficiency would be 2.8%.", "The remaining notes are on the crystal's structure and ground state.", "Its volume ends 5% smaller than in the measured structure from which it began. The calculation leaves out thermal and zero-point expansion."]}, "run_times": {"this_property": ["HSE06 single point with band energies (52 atoms, 24 k-points, bands at 4 k-points): 38 s on 16 vCPUs (Intel Xeon).", "r²SCAN+rVV10 single point with independent-particle optics (52 atoms, 40 k-points, 20-point k-mesh for the optics, 188 bands, k·p interpolation between the k-points): 47 s on 16 vCPUs (Intel Xeon).", "r²SCAN+rVV10 single point with independent-particle optics (52 atoms, 40 k-points, 1 k-point for the optics, 65 empty bands): 26 s on 16 vCPUs (Intel Xeon).", "Together these used 30 vCPU-minutes."]}}